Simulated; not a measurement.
{"formula": "CaCo3Rh4O12", "space_group": "Im-3", "property": "magnetic ground state among collinear orders", "method": {"name": "r²SCAN+U (U = 2.3 eV on Co)", "program": "dft", "known_error": "On oxides and halides with a U in our tests, it told rightly whether a magnet has a net moment or is an antiferromagnet in 158 of 184, missed measured ordered moments by 0.3 μB on average, and gave an order to 10 of 11 that really have none. Its competing phases and elements may have used any of our builds. Put on one zero, their energies agreed within 0.13 meV per atom in nine of ten, but about one magnetic run in fifty ended in another state."}, "notes": ["The moments are spins alone, and a site's is that within a sphere whose radius is about 0.4 of its atom's shortest bond."], "caution": "Some of these results are doubtful; see the notes after them.", "structure": {"cell": {"a": 7.407}, "sites": [["Ca", "2a", 0, 0, 0], ["Co", "6b", 0, 0.5, 0.5], ["Rh", "8c", 0.25, 0.25, 0.25], ["O", "24g", 0, 0.1709, 0.3166]], "relaxed_in": "r²SCAN+U (U = 2.3 eV on Co)", "starting_structure": "a calculated one from the Open Quantum Materials Database"}, "values": {"magnetic_order": "antiferromagnetic", "kind_of_order_is_decided_in_this_method": false, "net_moment_μB_per_formula_unit": 0.0, "site_moments_μB": {"Co": [1.77, -1.77], "Rh": [0.05, -0.05]}, "list_of_orders": [{"order": "the ground state's order (spins opposed in all of the Co–Co pairs at 3.70 Å and none at 5.24 Å)", "energy_meV_per_magnetic_atom": -10.7}, {"order": "spins opposed in 2/3 of the Co–Co pairs at 3.70 Å and 2/3 at 5.24 Å", "energy_meV_per_magnetic_atom": -9.5}, {"order": "spins opposed in 1/3 of the Co–Co pairs at 3.70 Å and half at 5.24 Å", "energy_meV_per_magnetic_atom": -0.4}, {"order": "spins opposed in 1/3 of the Co–Co pairs at 3.70 Å and 2/3 at 5.24 Å", "energy_meV_per_magnetic_atom": -0.3}, {"order": "parallel spins", "energy_meV_per_magnetic_atom": 0}]}, "ground_state": {"method": "r²SCAN+U", "program": "dft", "energy_above_hull_meV_per_atom": 64}, "notes_on_the_results": {"notes": ["By their coarse meshes of k-points, the list's energies can be several meV off.", "The magnetic order is undecided, since the lowest states are too close to rank with confidence. One of them has a net moment of 2.9 μB per formula unit, and the values are for another. Spins are opposed in all of the Co–Co pairs at 3.70 Å and in none at 5.24 Å. The spins form alternating (111) layers, 2.1 Å apart.", "This is the lowest state found from 15 collinear starts. The list's distances and energies, per Co, are from rougher runs with fewer k-points, on the structure relaxed from parallel spins. With the two compared states relaxed and with the full k-points, this state lies 12.5 meV per Co below parallel spins. The list leaves out the state without moments, which lies at +1477.", "The electrons with a U may settle in several states, and this is the lowest that a search found in this cell.", "The ground state's Fermi level lies about 0.1 eV below a gap of about 0.3 eV, with 2 holes between them for every 40 atoms.", "The crystal comes out as a metal with its U, which suits insulators: a U favours moments, and an order of charges or orbitals that would open a gap can be missed."]}}